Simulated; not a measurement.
{"series": "elimination from an adsorbed fragment, as the reaction changes (crystal: 4H-SiC; face: (0001); cover of the other sites: H; site: two neighbouring top atoms)", "what_changes": "the reaction", "about": "These values are gathered from the members' own records, and the series may have further members that aren't given here. A pair of members is compared in the methods that have both. The methods disagree on it if two put it in opposite orders, each by more than any stated margin, and it's otherwise too close to tell if one is within that margin. Signs are counted likewise. A percentage is null where the mean size is within the margin. Agreement between methods doesn't show that they're right.", "quantities": [{"quantity": "the barrier from the lowest earlier minimum on the surface to the saddle, in eV", "methods_and_checks": [{"for": ["CH₃* + H* → CH₂* + H₂(g), at two neighbouring top atoms (Si–CH₃ and Si–H)", "SiH₃* + H* → SiH₂* + H₂(g), at two neighbouring top atoms (Si–SiH₃ and Si–H)"], "about": "Plane-wave PAW DFT on slabs in VASP 6.6.1, with no zero-point terms. A learned potential proposed the structures, r²SCAN+rVV10 converged them, and any other method is a single point on those. This sort of step hasn't been checked against measurements. Where 17 of our saddles' energies from the gas were set against experiments, mostly for small molecules on silicon and metals, r²SCAN+rVV10 was off by 0.38 eV on average (70% of their mean size), and too low in 16. On the same structures the error was 0.30 eV (55%) in rev-vdW-DF2, 0.28 eV (51%) in RPBE. These checks, and any counts of repeated searches, are from calculations in our DFT code, another code. On our DFT code's structures for 81 cases, VASP's barriers and energies differed from that code's by a mean 0.016 eV in r²SCAN+rVV10 (1.4% of their mean size), by 0.009 eV or less in HSE06-D3(BJ) and RPBE (under 1%), and by 0.031 eV in rev-vdW-DF2 (3%). In the 38 quickest of 64 cases that were repeated whole, r²SCAN+rVV10's values differed by a median 0.013 eV (1%). But three of those searches ended with another path or site, and had values up to fourfold, or 1.5 eV, apart. RPBE has no dispersion term, so can put a state that dispersion binds, as it does a large adsorbed molecule, far too high. The methods' agreement is therefore also counted without it. A value “on a cluster” is a hybrid's on the slab, corrected to the named method on a cluster that is cut from it, and so isn't independent of that hybrid's."}, {"for": ["SiH₂Cl* + H* → SiH₂* + HCl(g), at two neighbouring top atoms (Si–SiH₂Cl and Si–H)"], "about": "Plane-wave PAW DFT on slabs in VASP 6.6.1, with no zero-point terms. A learned potential proposed the structures, r²SCAN+rVV10 converged them, and any other method is a single point on those. This sort of step hasn't been checked against measurements. Where 17 of our saddles' energies from the gas were set against experiments, mostly for small molecules on silicon and metals, r²SCAN+rVV10 was off by 0.38 eV on average (70% of their mean size), and too low in 16. On the same structures the error was 0.30 eV (55%) in rev-vdW-DF2, 0.28 eV (51%) in RPBE. These checks, and any counts of repeated searches, are from calculations in our DFT code, another code. On our DFT code's structures for 81 cases, VASP's barriers and energies differed from that code's by a mean 0.016 eV in r²SCAN+rVV10 (1.4% of their mean size), by 0.009 eV or less in HSE06-D3(BJ) and RPBE (under 1%), and by 0.031 eV in rev-vdW-DF2 (3%). In the 38 quickest of 64 cases that were repeated whole, r²SCAN+rVV10's values differed by a median 0.013 eV (1%). But three of those searches ended with another path or site, and had values up to fourfold, or 1.5 eV, apart. RPBE has no dispersion term, so can put a state that dispersion binds, as it does a large adsorbed molecule, far too high. The methods' agreement is therefore also counted without it."}], "members": [{"member": "CH₃* + H* → CH₂* + H₂(g), at two neighbouring top atoms (Si–CH₃ and Si–H)", "r²SCAN+rVV10": 3.83, "CCSD(T) on a cluster": 4.07, "HSE06-D3(BJ)": 3.87, "rev-vdW-DF2": 3.63, "RPBE": 3.65, "ωB97M-V on a cluster": 4.03}, {"member": "SiH₂Cl* + H* → SiH₂* + HCl(g), at two neighbouring top atoms (Si–SiH₂Cl and Si–H)", "note": "No path was found."}, {"member": "SiH₃* + H* → SiH₂* + H₂(g), at two neighbouring top atoms (Si–SiH₃ and Si–H)", "r²SCAN+rVV10": 3.08, "CCSD(T) on a cluster": 3.37, "HSE06-D3(BJ)": 3.02, "rev-vdW-DF2": 2.91, "RPBE": 2.93, "ωB97M-V on a cluster": 3.32}], "agreement": {"margin": 0.03, "all methods but CCSD(T) on a cluster and RPBE and ωB97M-V on a cluster": {"on_each_member's_sign": {"agree": 2, "disagree": 0}, "on_each_pair's_order": {"agree": 1, "disagree": 0}}, "all methods": {"on_each_member's_sign": {"agree": 2, "disagree": 0}, "on_each_pair's_order": {"agree": 1, "disagree": 0}}, "HSE06-D3(BJ) against r²SCAN+rVV10": {"on_each_member's_sign": {"agree": 2, "disagree": 0}, "on_each_pair's_order": {"agree": 1, "disagree": 0}, "mean_difference": -0.01, "mean_absolute_difference_as_percent_of_the_mean_size": 1.4, "mean_absolute_difference_in_changes_between_members_as_percent_of_their_mean_size": 13.3}, "rev-vdW-DF2 against r²SCAN+rVV10": {"on_each_member's_sign": {"agree": 2, "disagree": 0}, "on_each_pair's_order": {"agree": 1, "disagree": 0}, "mean_difference": -0.185, "mean_absolute_difference_as_percent_of_the_mean_size": 5.4, "mean_absolute_difference_in_changes_between_members_as_percent_of_their_mean_size": 4.0}, "CCSD(T) on a cluster against r²SCAN+rVV10": {"on_each_member's_sign": {"agree": 2, "disagree": 0}, "on_each_pair's_order": {"agree": 1, "disagree": 0}, "mean_difference": 0.265, "mean_absolute_difference_as_percent_of_the_mean_size": 7.7, "mean_absolute_difference_in_changes_between_members_as_percent_of_their_mean_size": 6.7}, "RPBE against r²SCAN+rVV10": {"on_each_member's_sign": {"agree": 2, "disagree": 0}, "on_each_pair's_order": {"agree": 1, "disagree": 0}, "mean_difference": -0.165, "mean_absolute_difference_as_percent_of_the_mean_size": 4.8, "mean_absolute_difference_in_changes_between_members_as_percent_of_their_mean_size": 4.0}, "ωB97M-V on a cluster against r²SCAN+rVV10": {"on_each_member's_sign": {"agree": 2, "disagree": 0}, "on_each_pair's_order": {"agree": 1, "disagree": 0}, "mean_difference": 0.22, "mean_absolute_difference_as_percent_of_the_mean_size": 6.4, "mean_absolute_difference_in_changes_between_members_as_percent_of_their_mean_size": 5.3}}}, {"quantity": "the largest rise on the whole way from the reactants to the products, any desorption included, in eV", "methods_and_checks": [{"for": ["CH₃* + H* → CH₂* + H₂(g), at two neighbouring top atoms (Si–CH₃ and Si–H)", "SiH₃* + H* → SiH₂* + H₂(g), at two neighbouring top atoms (Si–SiH₃ and Si–H)"], "about": "Plane-wave PAW DFT on slabs in VASP 6.6.1, with no zero-point terms. A learned potential proposed the structures, r²SCAN+rVV10 converged them, and any other method is a single point on those. This sort of step hasn't been checked against measurements. Where 17 of our saddles' energies from the gas were set against experiments, mostly for small molecules on silicon and metals, r²SCAN+rVV10 was off by 0.38 eV on average (70% of their mean size), and too low in 16. On the same structures the error was 0.30 eV (55%) in rev-vdW-DF2, 0.28 eV (51%) in RPBE. These checks, and any counts of repeated searches, are from calculations in our DFT code, another code. On our DFT code's structures for 81 cases, VASP's barriers and energies differed from that code's by a mean 0.016 eV in r²SCAN+rVV10 (1.4% of their mean size), by 0.009 eV or less in HSE06-D3(BJ) and RPBE (under 1%), and by 0.031 eV in rev-vdW-DF2 (3%). In the 38 quickest of 64 cases that were repeated whole, r²SCAN+rVV10's values differed by a median 0.013 eV (1%). But three of those searches ended with another path or site, and had values up to fourfold, or 1.5 eV, apart. RPBE has no dispersion term, so can put a state that dispersion binds, as it does a large adsorbed molecule, far too high. The methods' agreement is therefore also counted without it. A value “on a cluster” is a hybrid's on the slab, corrected to the named method on a cluster that is cut from it, and so isn't independent of that hybrid's."}, {"for": ["SiH₂Cl* + H* → SiH₂* + HCl(g), at two neighbouring top atoms (Si–SiH₂Cl and Si–H)"], "about": "Plane-wave PAW DFT on slabs in VASP 6.6.1, with no zero-point terms. A learned potential proposed the structures, r²SCAN+rVV10 converged them, and any other method is a single point on those. This sort of step hasn't been checked against measurements. Where 17 of our saddles' energies from the gas were set against experiments, mostly for small molecules on silicon and metals, r²SCAN+rVV10 was off by 0.38 eV on average (70% of their mean size), and too low in 16. On the same structures the error was 0.30 eV (55%) in rev-vdW-DF2, 0.28 eV (51%) in RPBE. These checks, and any counts of repeated searches, are from calculations in our DFT code, another code. On our DFT code's structures for 81 cases, VASP's barriers and energies differed from that code's by a mean 0.016 eV in r²SCAN+rVV10 (1.4% of their mean size), by 0.009 eV or less in HSE06-D3(BJ) and RPBE (under 1%), and by 0.031 eV in rev-vdW-DF2 (3%). In the 38 quickest of 64 cases that were repeated whole, r²SCAN+rVV10's values differed by a median 0.013 eV (1%). But three of those searches ended with another path or site, and had values up to fourfold, or 1.5 eV, apart. RPBE has no dispersion term, so can put a state that dispersion binds, as it does a large adsorbed molecule, far too high. The methods' agreement is therefore also counted without it."}], "members": [{"member": "CH₃* + H* → CH₂* + H₂(g), at two neighbouring top atoms (Si–CH₃ and Si–H)", "r²SCAN+rVV10": 3.83, "CCSD(T) on a cluster": 4.07, "HSE06-D3(BJ)": 3.87, "rev-vdW-DF2": 3.63, "RPBE": 3.65, "ωB97M-V on a cluster": 4.03}, {"member": "SiH₂Cl* + H* → SiH₂* + HCl(g), at two neighbouring top atoms (Si–SiH₂Cl and Si–H)", "note": "No path was found."}, {"member": "SiH₃* + H* → SiH₂* + H₂(g), at two neighbouring top atoms (Si–SiH₃ and Si–H)", "r²SCAN+rVV10": 3.08, "CCSD(T) on a cluster": 3.37, "HSE06-D3(BJ)": 3.02, "rev-vdW-DF2": 2.91, "RPBE": 2.93, "ωB97M-V on a cluster": 3.32}], "agreement": {"margin": 0.03, "all methods but CCSD(T) on a cluster and RPBE and ωB97M-V on a cluster": {"on_each_member's_sign": {"agree": 2, "disagree": 0}, "on_each_pair's_order": {"agree": 1, "disagree": 0}}, "all methods": {"on_each_member's_sign": {"agree": 2, "disagree": 0}, "on_each_pair's_order": {"agree": 1, "disagree": 0}}, "HSE06-D3(BJ) against r²SCAN+rVV10": {"on_each_member's_sign": {"agree": 2, "disagree": 0}, "on_each_pair's_order": {"agree": 1, "disagree": 0}, "mean_difference": -0.01, "mean_absolute_difference_as_percent_of_the_mean_size": 1.4, "mean_absolute_difference_in_changes_between_members_as_percent_of_their_mean_size": 13.3}, "rev-vdW-DF2 against r²SCAN+rVV10": {"on_each_member's_sign": {"agree": 2, "disagree": 0}, "on_each_pair's_order": {"agree": 1, "disagree": 0}, "mean_difference": -0.185, "mean_absolute_difference_as_percent_of_the_mean_size": 5.4, "mean_absolute_difference_in_changes_between_members_as_percent_of_their_mean_size": 4.0}, "CCSD(T) on a cluster against r²SCAN+rVV10": {"on_each_member's_sign": {"agree": 2, "disagree": 0}, "on_each_pair's_order": {"agree": 1, "disagree": 0}, "mean_difference": 0.265, "mean_absolute_difference_as_percent_of_the_mean_size": 7.7, "mean_absolute_difference_in_changes_between_members_as_percent_of_their_mean_size": 6.7}, "RPBE against r²SCAN+rVV10": {"on_each_member's_sign": {"agree": 2, "disagree": 0}, "on_each_pair's_order": {"agree": 1, "disagree": 0}, "mean_difference": -0.165, "mean_absolute_difference_as_percent_of_the_mean_size": 4.8, "mean_absolute_difference_in_changes_between_members_as_percent_of_their_mean_size": 4.0}, "ωB97M-V on a cluster against r²SCAN+rVV10": {"on_each_member's_sign": {"agree": 2, "disagree": 0}, "on_each_pair's_order": {"agree": 1, "disagree": 0}, "mean_difference": 0.22, "mean_absolute_difference_as_percent_of_the_mean_size": 6.4, "mean_absolute_difference_in_changes_between_members_as_percent_of_their_mean_size": 5.3}}}, {"quantity": "the reaction energy, in eV", "methods_and_checks": [{"for": ["CH₃* + H* → CH₂* + H₂(g), at two neighbouring top atoms (Si–CH₃ and Si–H)", "SiH₃* + H* → SiH₂* + H₂(g), at two neighbouring top atoms (Si–SiH₃ and Si–H)"], "about": "Plane-wave PAW DFT on slabs in VASP 6.6.1, with no zero-point terms. A learned potential proposed the structures, r²SCAN+rVV10 converged them, and any other method is a single point on those. This sort of step hasn't been checked against measurements. Where 17 of our saddles' energies from the gas were set against experiments, mostly for small molecules on silicon and metals, r²SCAN+rVV10 was off by 0.38 eV on average (70% of their mean size), and too low in 16. On the same structures the error was 0.30 eV (55%) in rev-vdW-DF2, 0.28 eV (51%) in RPBE. These checks, and any counts of repeated searches, are from calculations in our DFT code, another code. On our DFT code's structures for 81 cases, VASP's barriers and energies differed from that code's by a mean 0.016 eV in r²SCAN+rVV10 (1.4% of their mean size), by 0.009 eV or less in HSE06-D3(BJ) and RPBE (under 1%), and by 0.031 eV in rev-vdW-DF2 (3%). In the 38 quickest of 64 cases that were repeated whole, r²SCAN+rVV10's values differed by a median 0.013 eV (1%). But three of those searches ended with another path or site, and had values up to fourfold, or 1.5 eV, apart. RPBE has no dispersion term, so can put a state that dispersion binds, as it does a large adsorbed molecule, far too high. The methods' agreement is therefore also counted without it. A value “on a cluster” is a hybrid's on the slab, corrected to the named method on a cluster that is cut from it, and so isn't independent of that hybrid's."}, {"for": ["SiH₂Cl* + H* → SiH₂* + HCl(g), at two neighbouring top atoms (Si–SiH₂Cl and Si–H)"], "about": "Plane-wave PAW DFT on slabs in VASP 6.6.1, with no zero-point terms. A learned potential proposed the structures, r²SCAN+rVV10 converged them, and any other method is a single point on those. This sort of step hasn't been checked against measurements. Where 17 of our saddles' energies from the gas were set against experiments, mostly for small molecules on silicon and metals, r²SCAN+rVV10 was off by 0.38 eV on average (70% of their mean size), and too low in 16. On the same structures the error was 0.30 eV (55%) in rev-vdW-DF2, 0.28 eV (51%) in RPBE. These checks, and any counts of repeated searches, are from calculations in our DFT code, another code. On our DFT code's structures for 81 cases, VASP's barriers and energies differed from that code's by a mean 0.016 eV in r²SCAN+rVV10 (1.4% of their mean size), by 0.009 eV or less in HSE06-D3(BJ) and RPBE (under 1%), and by 0.031 eV in rev-vdW-DF2 (3%). In the 38 quickest of 64 cases that were repeated whole, r²SCAN+rVV10's values differed by a median 0.013 eV (1%). But three of those searches ended with another path or site, and had values up to fourfold, or 1.5 eV, apart. RPBE has no dispersion term, so can put a state that dispersion binds, as it does a large adsorbed molecule, far too high. The methods' agreement is therefore also counted without it."}], "members": [{"member": "CH₃* + H* → CH₂* + H₂(g), at two neighbouring top atoms (Si–CH₃ and Si–H)", "r²SCAN+rVV10": 2.71, "CCSD(T) on a cluster": 2.75, "HSE06-D3(BJ)": 2.77, "rev-vdW-DF2": 2.46, "RPBE": 2.26, "ωB97M-V on a cluster": 2.77}, {"member": "SiH₂Cl* + H* → SiH₂* + HCl(g), at two neighbouring top atoms (Si–SiH₂Cl and Si–H)", "r²SCAN+rVV10": 2.22, "HSE06-D3(BJ)": 2.2, "rev-vdW-DF2": 2.04, "RPBE": 1.64}, {"member": "SiH₃* + H* → SiH₂* + H₂(g), at two neighbouring top atoms (Si–SiH₃ and Si–H)", "r²SCAN+rVV10": 1.53, "CCSD(T) on a cluster": 1.62, "HSE06-D3(BJ)": 1.53, "rev-vdW-DF2": 1.35, "RPBE": 1.16, "ωB97M-V on a cluster": 1.65}], "agreement": {"margin": 0.03, "all methods but CCSD(T) on a cluster and RPBE and ωB97M-V on a cluster": {"on_each_member's_sign": {"agree": 3, "disagree": 0}, "on_each_pair's_order": {"agree": 3, "disagree": 0}}, "all methods": {"on_each_member's_sign": {"agree": 3, "disagree": 0}, "on_each_pair's_order": {"agree": 3, "disagree": 0}}, "HSE06-D3(BJ) against r²SCAN+rVV10": {"on_each_member's_sign": {"agree": 3, "disagree": 0}, "on_each_pair's_order": {"agree": 3, "disagree": 0}, "mean_difference": 0.0133, "mean_absolute_difference_as_percent_of_the_mean_size": 1.2, "mean_absolute_difference_in_changes_between_members_as_percent_of_their_mean_size": 6.8}, "rev-vdW-DF2 against r²SCAN+rVV10": {"on_each_member's_sign": {"agree": 3, "disagree": 0}, "on_each_pair's_order": {"agree": 3, "disagree": 0}, "mean_difference": -0.203, "mean_absolute_difference_as_percent_of_the_mean_size": 9.4, "mean_absolute_difference_in_changes_between_members_as_percent_of_their_mean_size": 5.9}, "RPBE against r²SCAN+rVV10": {"on_each_member's_sign": {"agree": 3, "disagree": 0}, "on_each_pair's_order": {"agree": 3, "disagree": 0}, "mean_difference": -0.467, "mean_absolute_difference_as_percent_of_the_mean_size": 21.7, "mean_absolute_difference_in_changes_between_members_as_percent_of_their_mean_size": 17.8}, "CCSD(T) on a cluster against r²SCAN+rVV10": {"on_each_member's_sign": {"agree": 2, "disagree": 0}, "on_each_pair's_order": {"agree": 1, "disagree": 0}, "mean_difference": 0.065, "mean_absolute_difference_as_percent_of_the_mean_size": 3.1, "mean_absolute_difference_in_changes_between_members_as_percent_of_their_mean_size": 4.2}, "ωB97M-V on a cluster against r²SCAN+rVV10": {"on_each_member's_sign": {"agree": 2, "disagree": 0}, "on_each_pair's_order": {"agree": 1, "disagree": 0}, "mean_difference": 0.09, "mean_absolute_difference_as_percent_of_the_mean_size": 4.2, "mean_absolute_difference_in_changes_between_members_as_percent_of_their_mean_size": 5.1}}}]}